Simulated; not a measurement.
{"formula": "Ag5Se", "space_group": "P-62m", "property": "Bader charges", "method": {"name": "r²SCAN, with Bader's analysis of the density", "program": "our DFT code", "known_error": "In our tests on over 100 crystals, our DFT code's and VASP's mean charges of an element differed by 0.01 e in the median, and by about 0.3 e at most, in perchlorates, where our DFT code's match a calculation with all the electrons."}, "notes": ["Sites are numbered by element in the order of the structure's list, and are given only where an element's atoms differ by 0.05 e or more.", "A Bader charge is not an oxidation state: in a salt it's usually smaller, and in an alloy it also counts how the atoms share the space.", "Our own script averages the atoms' charges, and gives any maximum of the density on a bond between two like atoms of a non-metal or metalloid to those atoms.", "Electrons between the atoms, as in an electride, count as an atom's unless the density has a maximum there."], "caution": "The crystal's structure or ground state is in some doubt; see the notes after the results.", "values": {"mean_charges_e": {"Ag": 0.1, "Se": -0.49}, "charges_of_unlike_sites_e": {"Ag1": 0.16, "Ag2": 0.06}, "mean_basin_volumes_Å3": {"Ag": 17.5, "Se": 21.0}}, "structure": {"cell": {"a": 5.117, "c": 4.78}, "sites": [["Ag", "2c", "1/3", "2/3", 0], ["Ag", "3g", 0.3436, 0, 0.5], ["Se", "1a", 0, 0, 0]], "relaxed_in": "r²SCAN", "starting_structure": "a calculated one from the Alexandria database"}, "ground_state": {"method": "r²SCAN", "program": "our DFT code", "energy_above_hull_meV_per_atom": 78, "magnetic_order": "none"}, "notes_on_the_results": {"notes": ["The remaining notes are on the crystal's structure and ground state.", "Another structure of this formula, one from Alexandria in space group Cmmm, lies 32 meV per atom below the crystal."]}, "run_times": {"this_property": ["Our DFT code, r²SCAN single point with Bader charges (6 atoms, 1,100 k-points): 31 s on 4 vCPUs (Intel Xeon)."]}}